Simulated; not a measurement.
{"formula": "SrEuH2Cl2", "space_group": "P4mm", "property": "magnetic ground state among collinear orders", "method": {"name": "r²SCAN", "program": "dft", "known_error": "On compounds whose moments are Eu's in our tests, it told rightly whether a magnet has a net moment or is an antiferromagnet in 40 of 65, gave a net moment to 25 of the 51 antiferromagnets, and gave moments to all 6 that have no magnetic order. Its competing phases and elements may have used any of our builds. Put on one zero, their energies agreed within 0.13 meV per atom in nine of ten, but about one magnetic run in fifty ended in another state."}, "notes": ["The moments are spins alone, and a site's is that within a sphere whose radius is about 0.4 of its atom's shortest bond.", "r²SCAN can make the volume of a compound of divalent Eu 5% too small.", "r²SCAN puts europium's filled 4f states too high, so the real gap may be much wider than r²SCAN's."], "caution": "Some of these results are doubtful; see the notes after them.", "values": {"magnetic_order": "ferromagnetic", "kind_of_order_is_decided_in_this_method": false, "net_moment_μB_per_formula_unit": 7.0, "magnetisation_T": 0.71, "site_moments_μB": {"Eu": 6.73}, "list_of_orders": [{"order": "parallel spins", "energy_meV_per_magnetic_atom": 0}, {"order": "spins opposed in none of the Eu–Eu pairs at 4.06 Å, none at 5.74 Å and all at 6.96 Å", "energy_meV_per_magnetic_atom": 0.6}, {"order": "spins opposed in half of the Eu–Eu pairs at 4.06 Å, all at 5.74 Å and none at 6.96 Å", "energy_meV_per_magnetic_atom": 1.8}, {"order": "spins opposed in half of the Eu–Eu pairs at 4.06 Å, all at 5.74 Å and all at 6.96 Å", "energy_meV_per_magnetic_atom": 2.2}]}, "structure": {"cell": {"a": 4.058, "c": 6.959}, "sites": [["Sr", "1a", 0, 0, 0], ["Eu", "1b", 0.5, 0.5, 0.4037], ["H", "2c", 0.5, 0, 0.2059], ["Cl", "1a", 0, 0, 0.5512], ["Cl", "1b", 0.5, 0.5, 0.8492]], "relaxed_in": "r²SCAN", "starting_structure": "a calculated one from the Open Quantum Materials Database"}, "ground_state": {"method": "r²SCAN", "program": "dft", "energy_above_hull_meV_per_atom": 2}, "notes_on_the_results": {"notes": ["By their coarse meshes of k-points, the list's energies can be several meV off.", "The magnetic order is undecided, since the lowest states are too close to rank with confidence. One of them has opposed spins and no net moment, and the values are for another. The pairs that Cl bridges at over 140° are Eu–Cl–Eu at 5.74 Å (141°) and 6.96 Å (180°).", "This is the lowest state found from six collinear starts. The list's distances and energies, per Eu, are from rougher runs with fewer k-points, on the structure relaxed from parallel spins. With the full k-points, and relaxed only where that promised a gain, the best other state lies 0.6 meV per Eu higher. The gap depends on the order: in r²SCAN and on the same k-points, another state, with opposed spins and no net moment, has a gap that is 0.07 eV wider. The list leaves out further states, from +2.3 up."]}}